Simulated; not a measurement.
{"formula": "La5Ge2C2", "space_group": "Pbam", "property": "Bader charges", "method": {"name": "r²SCAN, with Bader's analysis of the density", "program": "our DFT code", "known_error": "In our tests on over 100 crystals, our DFT code's and VASP's mean charges of an element differed by 0.01 e in the median, and by about 0.3 e at most, in perchlorates, where our DFT code's match a calculation with all the electrons."}, "notes": ["Sites are numbered by element in the order of the structure's list, and are given only where an element's atoms differ by 0.05 e or more.", "A Bader charge is not an oxidation state: in a salt it's usually smaller, and in an alloy it also counts how the atoms share the space.", "Our own script averages the atoms' charges, and gives any maximum of the density on a bond between two like atoms of a non-metal or metalloid to those atoms.", "Electrons between the atoms, as in an electride, count as an atom's unless the density has a maximum there.", "The remaining notes are on the crystal's structure and ground state.", "r²SCAN can give a metal moments that are too large, or that the real one lacks, and can choose the wrong order."], "caution": "The crystal's structure or ground state is in some doubt; see the notes after the results.", "values": {"mean_charges_e": {"La": 1.28, "Ge": -1.91, "C": -1.3}, "charges_of_unlike_sites_e": {"La1": 0.98, "La2": 1.43, "La3": 1.29}, "mean_basin_volumes_Å3": {"La": 25.5, "Ge": 35.6, "C": 16.2}}, "structure": {"cell": {"a": 8.242, "b": 12.995, "c": 4.321}, "sites": [["La", "2a", 0, 0, 0], ["La", "4g", 0.1768, 0.289, 0], ["La", "4h", 0.1648, 0.5623, 0.5], ["Ge", "4h", 0.0417, 0.8281, 0.5], ["C", "4g", 0.0422, 0.4542, 0]], "relaxed_in": "r²SCAN", "starting_structure": "a measured one from the Crystallography Open Database"}, "ground_state": {"method": "r²SCAN", "program": "our DFT code", "energy_above_hull_meV_per_atom": 0, "magnetic_order": "antiferromagnetic"}, "notes_on_the_results": {"notes": ["The remaining notes are on the crystal's structure and ground state.", "Its volume ends 6% smaller and its cell's a ends 7% shorter than in the measured structure from which it began, which is beyond the usual error."]}, "run_times": {"this_property": ["Our DFT code, r²SCAN single point with Bader charges (18 atoms, 210 k-points, spin-polarised): 95 s on 16 vCPUs (AMD EPYC)."]}}